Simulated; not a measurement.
{"formula": "ZnS", "space_group": "R3m", "property": "self-trapping of a carrier as a small polaron", "of": {"carrier": "hole"}, "method": {"name": "r²SCAN supercell at one k-point, searched from several distortions in PBEsol, with the carrier's self-interaction avoided by taking its energy from an orbital of the distorted, neutral cell and its forces from a run with a twentieth of it", "program": "VASP 6.6.1, with our DFT code for the permittivities", "known_error": "In 34 cases in oxides and halides, of which only three were free holes, it agreed with measurement on whether a carrier traps itself."}, "notes": ["Only a few of the crystal's bonds and sites were distorted, so a trap elsewhere isn't ruled out.", "The remaining notes are on the crystal's structure and ground state.", "The gap in r²SCAN is typically 20 to 30% too narrow, by our tests."], "caution": "Some of these results are doubtful; see the notes after them.", "structure": {"cell": {"a": 3.807, "c": 46.802}, "sites": [["Zn", "3a", 0, 0, 0], ["Zn", "3a", 0, 0, 0.1334], ["Zn", "3a", 0, 0, 0.2667], ["Zn", "3a", 0, 0, 0.4001], ["Zn", "3a", 0, 0, 0.5335], ["S", "3a", 0, 0, 0.0499], ["S", "3a", 0, 0, 0.1833], ["S", "3a", 0, 0, 0.3166], ["S", "3a", 0, 0, 0.45], ["S", "3a", 0, 0, 0.5834]], "relaxed_in": "r²SCAN", "starting_structure": "a measured one from the Crystallography Open Database"}, "values": {"trapping_energy_eV": 0.0}, "ground_state": {"method": "r²SCAN", "program": "our DFT code", "energy_above_hull_meV_per_atom": 0, "magnetic_order": "none"}, "notes_on_the_results": {"notes": ["The supercell has 70 atoms, and its images lie 10.1 Å apart. In that cell, at one k-point, VASP relaxed five starting distortions with PBEsol, in which none bound the hole, and then the likeliest of them with r²SCAN. In r²SCAN, at that k-point, the undistorted cell's highest filled orbital is 73% on S and 27% on Zn, counting only what lies within spheres about the atoms.", "No self-trapped hole was found. From the likeliest starting structure it spread through the cell in both functionals, even when the forces that it exerts on the atoms were artificially increased. So the trapping energy is given as 0. A large polaron, wider than the cell, isn't ruled out.", "A starting distortion around a single atom was calculated for S and Zn. A lower state may have been missed, since the starting structures covered two of the five sites of S and two of the five sites of Zn. The valence-band top is mixed with Zn's 3d levels, which r²SCAN puts too high. That favours a free hole, so a hole that would trap itself may have been missed.", "Another form of this crystal is 2 meV per atom lower, so this one may be unstable to a distortion that this supercell can't hold."]}, "run_times": {"this_property": ["Our DFT code, r²SCAN single point (10 atoms, 64 k-points): 6 s on 4 vCPUs (Intel Xeon).", "Our DFT code, r²SCAN DFPT Γ-point phonons, permittivity and Born charges with their ground state (10 atoms, 100 k-points, 240-point k-mesh for the field's response in a reduced basis): 8.2 min on 16 vCPUs (Intel Xeon).", "pydefect, finite-size charge corrections, 4 runs: 3 s each on 4 vCPUs (AMD EPYC), summing to 12 s."]}}